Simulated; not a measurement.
{"formula": "Mn3Sn3Te2O16", "space_group": "Cm", "property": "Mössbauer parameters", "of": {"nucleus": "119Sn"}, "method": {"name": "r²SCAN", "program": "dft", "known_error": "In our tests its isomer shifts missed 27 measured ones by 0.12 mm/s on average, and its splittings were typically a quarter off, and too large for tin(II)."}, "notes": ["The parameters are for atoms at rest. Velocities are for the γ ray of 23.87 keV. They are calculated without the U, on the structure and in the magnetic order that r²SCAN+U gave. The splitting has the sign of eQVzz, for the excited level's tabulated quadrupole moment Q of −132 mb (Stone, IAEA, INDC(NDS)-0833, 2021). A site's number counts its element's sites in the structure's order.", "The hyperfine field rests on the calculated magnetic order, leaves out its orbital and dipolar parts, and isn't given as a value. At Sb in Pd₂MnSb it was 15% too large (Phys. Rev. C 13, OSTI 7362589).", "The isomer shift is against CaSnO₃ or SnO₂, from the density at the nucleus by a straight line that is fitted to the measured shifts of 27 sites. How well it ranks similar crystals hasn't been tested.", "Spin–orbit coupling is left out, which can move the gradients at and beside Sn and Te. In our tests it moved some heavy elements' by next to nothing, and Bi's in Bi₂Se₃ by over half.", "The gradients are those of the magnetic state, whose order, uneven filling of the orbitals or slight distortion can give a site a gradient or an asymmetry that the structure's symmetry forbids.", "The remaining notes are on the crystal's structure and ground state.", "In our tests on oxides, the gap in r²SCAN with a U missed measured ones by 0.5 eV on average, and was about as often too wide as too narrow.", "r²SCAN+U can choose the wrong magnetic order, or give one to a crystal that really has none."], "caution": "Some of these results are doubtful; see the notes after them.", "values": {"sites": {"Sn1": {"isomer_shift_mm_per_s": 0.21, "quadrupole_splitting_mm_per_s": 0.77, "Vzz_1e21_V_per_m2": -8.87, "asymmetry": 0.56, "Vzz_axis": "along a", "contact_hyperfine_field_T": null}, "Sn2": {"isomer_shift_mm_per_s": 0.27, "quadrupole_splitting_mm_per_s": 1.52, "Vzz_1e21_V_per_m2": -18.0, "asymmetry": 0.36, "Vzz_axis": "towards a neighbouring O", "contact_hyperfine_field_T": null}}, "mean_isomer_shift_mm_per_s": 0.25}, "structure": {"cell": {"a": 10.96, "b": 6.11, "c": 9.199, "beta": 91.77}, "sites": [["Mn", "2a", 0, 0, 0], ["Mn", "4b", 0.08, 0.2531, 0.4977], ["Sn", "2a", 0.3331, 0, 0.5047], ["Sn", "4b", 0.254, 0.2526, 0.0009], ["Te", "2a", 0.5042, 0, 0.7779], ["Te", "2a", 0.8388, 0, 0.285], ["O", "2a", 0.1618, 0, 0.5824], ["O", "2a", 0.1752, 0, 0.0943], ["O", "2a", 0.3536, 0, 0.8978], ["O", "2a", 0.5004, 0, 0.4053], ["O", "2a", 0.6344, 0, 0.6341], ["O", "2a", 0.6945, 0, 0.1479], ["O", "2a", 0.8254, 0, 0.8904], ["O", "2a", 0.9913, 0, 0.3971], ["O", "4b", 0.0819, 0.2733, 0.8904], ["O", "4b", 0.2621, 0.2739, 0.3975], ["O", "4b", 0.4, 0.2829, 0.1532], ["O", "4b", 0.4249, 0.2128, 0.6516]], "relaxed_in": "r²SCAN+U (U = 1.7 eV on Mn)", "starting_structure": "a calculated one from the Alexandria database"}, "ground_state": {"method": "r²SCAN+U", "program": "dft", "energy_above_hull_meV_per_atom": 140, "magnetic_order": "ferrimagnetic", "kind_of_order_is_decided_in_this_method": false}, "notes_on_the_results": {"notes": ["At Sn1 the calculation gives a contact hyperfine field of +0.6 T, counted as positive along the crystal's net spin moment.", "At Sn2 the calculation gives a contact hyperfine field of +12.8 to +14.0 T, counted as positive along the crystal's net spin moment.", "By Löwdin's projections, Sn1's valence shell holds 0.85 s and 1.45 p electrons, of which the p orbital along the axis of Vzz holds 0.51 electrons, and the two across it 0.47 each on average; Sn2's valence shell holds 0.84 s and 1.45 p electrons, of which the p orbital along the axis of Vzz holds 0.50 electrons, and the two across it 0.48 each on average. These counts move charge from anions to cations, so they compare only between sites with like neighbours, and to about 0.03 electron. In our tests an imbalance of under 0.2 electron followed the gradient poorly. In a few test crystals an s electron was worth about +3.6 mm/s of shift, and a p electron −0.4.", "By the DFT code in r²SCAN the crystal is a metal, with moments of up to 4.09 μB, so these values are of another state than the DFT code's in r²SCAN+U.", "The remaining notes are on the crystal's structure and ground state.", "The magnetic order is undecided, since the lowest states are too close to rank with confidence.", "The electrons with a U may settle in several states, and this is the lowest that a search found in this cell."]}, "run_times": {"this_property": ["r²SCAN single point, 3 runs (24 atoms, spin-polarised): from 34 s (32 k-points) to 4.8 min (320 k-points) on 16 vCPUs (AMD EPYC), summing to 9.2 min.", "r²SCAN single point with electric field gradients, 2 runs (24 atoms, spin-polarised): 4.6 min (320 k-points) and 7.7 min (660 k-points) on 16 vCPUs (AMD EPYC).", "Together these used 5.8 vCPU-hours."]}}